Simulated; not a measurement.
{"formula": "AgTiF6", "space_group": "P-1", "property": "refractive index and optical absorption", "method": {"name": "r²SCAN by independent particles, moved to HSE06's gap, without excitons, local fields, phonons or spin–orbit coupling", "program": "dft", "known_error": "We have no test on magnets, and in our tests on 54 other crystals with direct gaps over 1.2 eV, it missed the refractive index measured below the gap by 3% on average."}, "notes": ["The onsets share the error of HSE06's gap. We have no test on such magnets, and in our tests on 44 magnetic insulators of 3d metals HSE06 missed the measured gap by 0.7 eV on average.", "The remaining notes are on the crystal's structure and ground state.", "r²SCAN can choose the wrong magnetic order, or give one to a crystal that really has none."], "caution": "Some of these results are doubtful; see the notes after them.", "values": {"refractive_index_at_long_wavelengths": 1.69, "electronic_permittivity": 2.86, "refractive_index_at_589_nm": 1.74, "refractive_index_at_589_nm_by_polarisation": {"at 39° from c": 1.63, "at 51° from c": 1.79, "at 27° from a": 1.81}, "birefringence_at_long_wavelengths": 0.149, "birefringence_at_589_nm": 0.181, "abbe_number": 14, "onset_of_direct_absorption_at_1_per_μm_eV": 3.01, "onset_above_band_gap_eV": 0.06, "onset_of_direct_absorption_at_10_per_μm_eV": 3.35, "direct_absorption_at_589_nm_per_μm": 0, "efficiency_of_an_ideal_solar_cell_0.5_μm_thick_by_direct_absorption_percent": 3.3}, "structure": {"cell": {"a": 5.07, "b": 5.2, "c": 5.787, "alpha": 93.57, "beta": 116.88, "gamma": 119.11}, "sites": [["Ag", "1a", 0, 0, 0], ["Ti", "1g", 0, 0.5, 0.5], ["F", "2i", 0.1262, 0.3985, 0.2629], ["F", "2i", 0.1511, 0.2945, 0.7119], ["F", "2i", 0.4734, 0.8809, 0.7289]], "relaxed_in": "r²SCAN", "starting_structure": "a measured one from the Crystallography Open Database"}, "ground_state": {"method": "r²SCAN", "program": "dft", "energy_above_hull_meV_per_atom": 0, "magnetic_order": "antiferromagnetic"}, "notes_on_the_results": {"notes": ["Every transition is moved up by 1.90 eV, which makes the least direct gap 2.98 eV, as in HSE06. The band gap in HSE06 is 2.95 eV, and without phonons nothing is absorbed between the two.", "The transition across r²SCAN's least direct gap is forbidden or nearly so: its Kane energy 2|p|²/m is under 0.01 eV. No transition at that point up to 3.0 eV higher has a mean Kane energy of 1 eV.", "The polarisations' onsets lie close together: their spread, from where one reaches 1 per μm to where all do, is 0.07 eV.", "Up to 10 eV, the mean ε₂, smoothed, has 5 peaks, of which the lowest in energy and the most prominent are 1.6 at 3.4 eV, 1.5 at 4.9 eV, 2.1 at 6.8 eV and 3.7 at 8.1 eV.", "Sunlight (AM1.5G) offers 2.1 mA/cm² above the band gap of 2.95 eV, of which a film 500 nm thick on a mirror, with no reflection at its front, absorbs 1.4. With only the radiative loss of a perfect absorber with that gap, a film's efficiency would be 3.3%. That is as uncertain as the absorption near the edge.", "The shift exceeds the gap that it corrects, so the strength of the absorption near the edge is uncertain. Where that absorption is strong, the index is uncertain too, even at long wavelengths. In a magnet one shift for all transitions is crude, and those within an ion's own shell, which colour many such crystals, are missing.", "The remaining notes are on the crystal's structure and ground state.", "Without a U, the gap in r²SCAN of a compound with moments on an open d shell can be several times too narrow."]}, "run_times": {"this_property": ["HSE06 single point with band energies (16 atoms, 32 k-points, bands at 1 k-point, spin-polarised): 4.2 min on 16 vCPUs (Intel Xeon).", "r²SCAN single point with independent-particle optics, 2 runs (16 atoms, 196 k-points, spin-polarised): 23 s (1 k-point for the optics, 31 empty bands) and 11 min (58 empty bands) on 16 vCPUs (AMD EPYC).", "Together these used 4.3 vCPU-hours."]}}